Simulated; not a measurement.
{"series": "A film of a polar (Pca2₁) fluorite-type crystal (001), 8 cation planes thick, at the polar bulk's lattice, between Ir(111) electrodes", "what_changes": "the film", "about": "These values are gathered from the members' own records, and the series may have further members that aren't given here. A pair of members is compared in the methods that have both. The methods disagree on it if two put it in opposite orders, each by more than any stated margin, and it's otherwise too close to tell if one is within that margin. Signs are counted likewise. A percentage is null where the mean size is within the margin. Agreement between methods doesn't show that they're right.", "quantities": [{"quantity": "the electron barrier at the top electrode, with the polarisation pointing towards it, with HSE06's band edges, in eV", "methods_and_checks": ["Each is a shorted, periodic stack at 0 K, relaxed in r²SCAN+rVV10 in VASP from one domain, with interfaces that the learned potential PET-MAD proposed. The other methods are single points on that structure. The electrodes are strained onto the film, by amounts and in cells that can differ between members. An alloy is one ordered arrangement. A stack with an electrode of pure Fe, Co or Ni has collinear spin, and any other has no spin, even if it's magnetic. A barrier is the distance from the Fermi level to the film's band edge, extrapolated to its outermost cations along the straight line of the electrostatic potential at its middle's atoms, whose slope is the field. In a polar (001) fluorite that line is fitted with a tail from each face, which falls to 31% a plane, so its field is the one that the middle would have without the faces' distortions. The values with HSE06's edges are r²SCAN+rVV10's, moved by HSE06's shift of the edge in the film's bulk, so for one bulk their changes are r²SCAN+rVV10's own. These ideal interfaces miss our marks against measured ones, which are rough, oxidised and full of defects. Our 52 barriers with HSE06's edges are a mean of 0.6 eV (28%) off, counting three that we couldn't calculate as wholly wrong, and their changes between electrodes 0.47 eV (94%), with 71% of signs right. In GaN the Fermi level always came out too near the valence band, by up to 1.2 eV. In our own tests, HSE06 in the whole stack differed from its edges alone by a mean of 0.15 eV, and by up to 0.7 (25%). An electrode twice as thick moved two stacks' barriers by up to 0.07 eV (3%), and Quantum ESPRESSO matched VASP's PBEsol barriers to a mean of 0.01 eV (under 1%). Faces of nearly the same energy can have very different barriers, and the search can miss a lower one. Between HfO₂, Hf₀.₅Zr₀.₅O₂ and ZrO₂ on one electrode, beyond the usual shift between those films, 30% of the barriers differed by over 0.25 eV (14% of their mean), and the worst by 2.5 eV, which can reverse the change on switching. So such a difference may come from the face that was found, and not from the film or electrode."], "members": [{"member": "HfO₂", "note": "Its cell has 26 Å², with an electrode strained by up to 6%.", "HSE06's edges on r²SCAN+rVV10's line-up": 3.51}, {"member": "Hf₀.₅Zr₀.₅O₂", "note": "Its cell has 79 Å², with an electrode strained by up to 7%. The film is reconstructed at the face that the polarisation points towards, which can move a barrier by several tenths of an eV.", "HSE06's edges on r²SCAN+rVV10's line-up": 3.62}, {"member": "ZrO₂", "note": "Its cell has 80 Å², with an electrode strained by up to 6%. The film is reconstructed at the face that the polarisation points away from, which can move a barrier by several tenths of an eV.", "HSE06's edges on r²SCAN+rVV10's line-up": 2.88}]}, {"quantity": "the electron barrier at the top electrode, with the polarisation pointing towards it, in eV", "methods_and_checks": ["Each is a shorted, periodic stack at 0 K, relaxed in r²SCAN+rVV10 in VASP from one domain, with interfaces that the learned potential PET-MAD proposed. The other methods are single points on that structure. The electrodes are strained onto the film, by amounts and in cells that can differ between members. An alloy is one ordered arrangement. A stack with an electrode of pure Fe, Co or Ni has collinear spin, and any other has no spin, even if it's magnetic. A barrier is the distance from the Fermi level to the film's band edge, extrapolated to its outermost cations along the straight line of the electrostatic potential at its middle's atoms, whose slope is the field. In a polar (001) fluorite that line is fitted with a tail from each face, which falls to 31% a plane, so its field is the one that the middle would have without the faces' distortions. These ideal interfaces miss our marks against measured ones, which are rough, oxidised and full of defects. Our 52 barriers with HSE06's edges are a mean of 0.6 eV (28%) off, counting three that we couldn't calculate as wholly wrong, and their changes between electrodes 0.47 eV (94%), with 71% of signs right. In GaN the Fermi level always came out too near the valence band, by up to 1.2 eV. In our own tests, HSE06 in the whole stack differed from its edges alone by a mean of 0.15 eV, and by up to 0.7 (25%). An electrode twice as thick moved two stacks' barriers by up to 0.07 eV (3%), and Quantum ESPRESSO matched VASP's PBEsol barriers to a mean of 0.01 eV (under 1%). Faces of nearly the same energy can have very different barriers, and the search can miss a lower one. Between HfO₂, Hf₀.₅Zr₀.₅O₂ and ZrO₂ on one electrode, beyond the usual shift between those films, 30% of the barriers differed by over 0.25 eV (14% of their mean), and the worst by 2.5 eV, which can reverse the change on switching. So such a difference may come from the face that was found, and not from the film or electrode."], "members": [{"member": "HfO₂", "note": "Its cell has 26 Å², with an electrode strained by up to 6%.", "r²SCAN+rVV10": 3.08, "PBEsol": 2.73, "LDA": 2.64, "RPBE": 2.87, "TASK": 3.67}, {"member": "Hf₀.₅Zr₀.₅O₂", "note": "Its cell has 79 Å², with an electrode strained by up to 7%. The film is reconstructed at the face that the polarisation points towards, which can move a barrier by several tenths of an eV.", "r²SCAN+rVV10": 3.2, "PBEsol": 2.83, "LDA": 2.76, "RPBE": 2.91, "TASK": 3.7}, {"member": "ZrO₂", "note": "Its cell has 80 Å², with an electrode strained by up to 6%. The film is reconstructed at the face that the polarisation points away from, which can move a barrier by several tenths of an eV.", "r²SCAN+rVV10": 2.47, "PBEsol": 2.16, "LDA": 2.11, "RPBE": 2.22, "TASK": 2.89}], "agreement": {"margin": 0.05, "all methods": {"on_each_member's_sign": {"agree": 3, "disagree": 0}, "on_each_pair's_order": {"agree": 2, "disagree": 0, "too_close_to_tell": 1}}, "PBEsol against r²SCAN+rVV10": {"on_each_member's_sign": {"agree": 3, "disagree": 0}, "on_each_pair's_order": {"agree": 3, "disagree": 0}, "mean_difference": -0.343, "mean_absolute_difference_as_percent_of_the_mean_size": 11.8, "mean_absolute_difference_in_changes_between_members_as_percent_of_their_mean_size": 8.2}, "LDA against r²SCAN+rVV10": {"on_each_member's_sign": {"agree": 3, "disagree": 0}, "on_each_pair's_order": {"agree": 3, "disagree": 0}, "mean_difference": -0.413, "mean_absolute_difference_as_percent_of_the_mean_size": 14.2, "mean_absolute_difference_in_changes_between_members_as_percent_of_their_mean_size": 11.0}, "RPBE against r²SCAN+rVV10": {"on_each_member's_sign": {"agree": 3, "disagree": 0}, "on_each_pair's_order": {"agree": 2, "disagree": 0, "too_close_to_tell": 1}, "mean_difference": -0.25, "mean_absolute_difference_as_percent_of_the_mean_size": 8.6, "mean_absolute_difference_in_changes_between_members_as_percent_of_their_mean_size": 11.0}, "TASK against r²SCAN+rVV10": {"on_each_member's_sign": {"agree": 3, "disagree": 0}, "on_each_pair's_order": {"agree": 2, "disagree": 0, "too_close_to_tell": 1}, "mean_difference": 0.503, "mean_absolute_difference_as_percent_of_the_mean_size": 17.3, "mean_absolute_difference_in_changes_between_members_as_percent_of_their_mean_size": 23.3}}}, {"quantity": "the electron barrier at the top electrode, with the polarisation pointing away from it, with HSE06's band edges, in eV", "methods_and_checks": ["Each is a shorted, periodic stack at 0 K, relaxed in r²SCAN+rVV10 in VASP from one domain, with interfaces that the learned potential PET-MAD proposed. The other methods are single points on that structure. The electrodes are strained onto the film, by amounts and in cells that can differ between members. An alloy is one ordered arrangement. A stack with an electrode of pure Fe, Co or Ni has collinear spin, and any other has no spin, even if it's magnetic. A barrier is the distance from the Fermi level to the film's band edge, extrapolated to its outermost cations along the straight line of the electrostatic potential at its middle's atoms, whose slope is the field. In a polar (001) fluorite that line is fitted with a tail from each face, which falls to 31% a plane, so its field is the one that the middle would have without the faces' distortions. The values with HSE06's edges are r²SCAN+rVV10's, moved by HSE06's shift of the edge in the film's bulk, so for one bulk their changes are r²SCAN+rVV10's own. These ideal interfaces miss our marks against measured ones, which are rough, oxidised and full of defects. Our 52 barriers with HSE06's edges are a mean of 0.6 eV (28%) off, counting three that we couldn't calculate as wholly wrong, and their changes between electrodes 0.47 eV (94%), with 71% of signs right. In GaN the Fermi level always came out too near the valence band, by up to 1.2 eV. In our own tests, HSE06 in the whole stack differed from its edges alone by a mean of 0.15 eV, and by up to 0.7 (25%). An electrode twice as thick moved two stacks' barriers by up to 0.07 eV (3%), and Quantum ESPRESSO matched VASP's PBEsol barriers to a mean of 0.01 eV (under 1%). Faces of nearly the same energy can have very different barriers, and the search can miss a lower one. Between HfO₂, Hf₀.₅Zr₀.₅O₂ and ZrO₂ on one electrode, beyond the usual shift between those films, 30% of the barriers differed by over 0.25 eV (14% of their mean), and the worst by 2.5 eV, which can reverse the change on switching. So such a difference may come from the face that was found, and not from the film or electrode."], "members": [{"member": "HfO₂", "note": "Its cell has 26 Å², with an electrode strained by up to 6%.", "HSE06's edges on r²SCAN+rVV10's line-up": 3.22}, {"member": "Hf₀.₅Zr₀.₅O₂", "note": "Its cell has 79 Å², with an electrode strained by up to 7%. The film is reconstructed at the face that the polarisation points towards, which can move a barrier by several tenths of an eV.", "HSE06's edges on r²SCAN+rVV10's line-up": 3.17}, {"member": "ZrO₂", "note": "Its cell has 80 Å², with an electrode strained by up to 6%. The film is reconstructed at the face that the polarisation points away from, which can move a barrier by several tenths of an eV.", "HSE06's edges on r²SCAN+rVV10's line-up": 2.92}]}, {"quantity": "the electron barrier at the top electrode, with the polarisation pointing away from it, in eV", "methods_and_checks": ["Each is a shorted, periodic stack at 0 K, relaxed in r²SCAN+rVV10 in VASP from one domain, with interfaces that the learned potential PET-MAD proposed. The other methods are single points on that structure. The electrodes are strained onto the film, by amounts and in cells that can differ between members. An alloy is one ordered arrangement. A stack with an electrode of pure Fe, Co or Ni has collinear spin, and any other has no spin, even if it's magnetic. A barrier is the distance from the Fermi level to the film's band edge, extrapolated to its outermost cations along the straight line of the electrostatic potential at its middle's atoms, whose slope is the field. In a polar (001) fluorite that line is fitted with a tail from each face, which falls to 31% a plane, so its field is the one that the middle would have without the faces' distortions. These ideal interfaces miss our marks against measured ones, which are rough, oxidised and full of defects. Our 52 barriers with HSE06's edges are a mean of 0.6 eV (28%) off, counting three that we couldn't calculate as wholly wrong, and their changes between electrodes 0.47 eV (94%), with 71% of signs right. In GaN the Fermi level always came out too near the valence band, by up to 1.2 eV. In our own tests, HSE06 in the whole stack differed from its edges alone by a mean of 0.15 eV, and by up to 0.7 (25%). An electrode twice as thick moved two stacks' barriers by up to 0.07 eV (3%), and Quantum ESPRESSO matched VASP's PBEsol barriers to a mean of 0.01 eV (under 1%). Faces of nearly the same energy can have very different barriers, and the search can miss a lower one. Between HfO₂, Hf₀.₅Zr₀.₅O₂ and ZrO₂ on one electrode, beyond the usual shift between those films, 30% of the barriers differed by over 0.25 eV (14% of their mean), and the worst by 2.5 eV, which can reverse the change on switching. So such a difference may come from the face that was found, and not from the film or electrode."], "members": [{"member": "HfO₂", "note": "Its cell has 26 Å², with an electrode strained by up to 6%.", "r²SCAN+rVV10": 2.8, "PBEsol": 2.44, "LDA": 2.35, "RPBE": 2.56, "TASK": 3.34}, {"member": "Hf₀.₅Zr₀.₅O₂", "note": "Its cell has 79 Å², with an electrode strained by up to 7%. The film is reconstructed at the face that the polarisation points towards, which can move a barrier by several tenths of an eV.", "r²SCAN+rVV10": 2.75, "PBEsol": 2.39, "LDA": 2.33, "RPBE": 2.46, "TASK": 3.21}, {"member": "ZrO₂", "note": "Its cell has 80 Å², with an electrode strained by up to 6%. The film is reconstructed at the face that the polarisation points away from, which can move a barrier by several tenths of an eV.", "r²SCAN+rVV10": 2.51, "PBEsol": 2.16, "LDA": 2.12, "RPBE": 2.21, "TASK": 2.92}], "agreement": {"margin": 0.05, "all methods": {"on_each_member's_sign": {"agree": 3, "disagree": 0}, "on_each_pair's_order": {"agree": 2, "disagree": 0, "too_close_to_tell": 1}}, "PBEsol against r²SCAN+rVV10": {"on_each_member's_sign": {"agree": 3, "disagree": 0}, "on_each_pair's_order": {"agree": 2, "disagree": 0, "too_close_to_tell": 1}, "mean_difference": -0.357, "mean_absolute_difference_as_percent_of_the_mean_size": 13.3, "mean_absolute_difference_in_changes_between_members_as_percent_of_their_mean_size": 3.4}, "LDA against r²SCAN+rVV10": {"on_each_member's_sign": {"agree": 3, "disagree": 0}, "on_each_pair's_order": {"agree": 2, "disagree": 0, "too_close_to_tell": 1}, "mean_difference": -0.42, "mean_absolute_difference_as_percent_of_the_mean_size": 15.6, "mean_absolute_difference_in_changes_between_members_as_percent_of_their_mean_size": 20.7}, "RPBE against r²SCAN+rVV10": {"on_each_member's_sign": {"agree": 3, "disagree": 0}, "on_each_pair's_order": {"agree": 2, "disagree": 0, "too_close_to_tell": 1}, "mean_difference": -0.277, "mean_absolute_difference_as_percent_of_the_mean_size": 10.3, "mean_absolute_difference_in_changes_between_members_as_percent_of_their_mean_size": 20.7}, "TASK against r²SCAN+rVV10": {"on_each_member's_sign": {"agree": 3, "disagree": 0}, "on_each_pair's_order": {"agree": 2, "disagree": 0, "too_close_to_tell": 1}, "mean_difference": 0.47, "mean_absolute_difference_as_percent_of_the_mean_size": 17.5, "mean_absolute_difference_in_changes_between_members_as_percent_of_their_mean_size": 44.8}}}, {"quantity": "the upward polarisation in the film's middle, as a share of the bulk's at the same strain, after relaxing from the upward state", "methods_and_checks": ["Each is a shorted, periodic stack at 0 K, relaxed in r²SCAN+rVV10 in VASP from one domain, with interfaces that the learned potential PET-MAD proposed. The other methods are single points on that structure. The electrodes are strained onto the film, by amounts and in cells that can differ between members. An alloy is one ordered arrangement. A stack with an electrode of pure Fe, Co or Ni has collinear spin, and any other has no spin, even if it's magnetic. The barriers' changes on switching also miss our mark. Eight are a mean of 0.7 eV (130%) from measured ones, which is worse than guessing no change. SrRuO₃'s screening length on BaTiO₃ is 2.1 and 3.4 times two measured ones. An electrode twice as thick moved two stacks' changes by 0.05 eV (14 and 10%). Faces of nearly the same energy can have very different barriers, and the search can miss a lower one. Between HfO₂, Hf₀.₅Zr₀.₅O₂ and ZrO₂ on one electrode, beyond the usual shift between those films, 30% of the barriers differed by over 0.25 eV (14% of their mean), and the worst by 2.5 eV, which can reverse the change on switching. So such a difference may come from the face that was found, and not from the film or electrode."], "members": [{"member": "HfO₂", "note": "Its cell has 26 Å², with an electrode strained by up to 6%.", "r²SCAN+rVV10": 1.04}, {"member": "Hf₀.₅Zr₀.₅O₂", "note": "Its cell has 79 Å², with an electrode strained by up to 7%. The film is reconstructed at the face that the polarisation points towards, which can move a barrier by several tenths of an eV.", "r²SCAN+rVV10": 1.06}, {"member": "ZrO₂", "note": "Its cell has 80 Å², with an electrode strained by up to 6%. The film is reconstructed at the face that the polarisation points away from, which can move a barrier by several tenths of an eV.", "r²SCAN+rVV10": 0.98}]}, {"quantity": "the top electrode's electron barrier with the polarisation pointing away from it, less that with it pointing towards it, in eV", "methods_and_checks": ["Each is a shorted, periodic stack at 0 K, relaxed in r²SCAN+rVV10 in VASP from one domain, with interfaces that the learned potential PET-MAD proposed. The other methods are single points on that structure. The electrodes are strained onto the film, by amounts and in cells that can differ between members. An alloy is one ordered arrangement. A stack with an electrode of pure Fe, Co or Ni has collinear spin, and any other has no spin, even if it's magnetic. A barrier is the distance from the Fermi level to the film's band edge, extrapolated to its outermost cations along the straight line of the electrostatic potential at its middle's atoms, whose slope is the field. In a polar (001) fluorite that line is fitted with a tail from each face, which falls to 31% a plane, so its field is the one that the middle would have without the faces' distortions. A cubic electrode on a perovskite starts from one registry in both polarities, and otherwise each polarity has its own lowest interfaces. A change in their bonding can outweigh the imperfect screening, and reverse the sign. The barriers' changes on switching also miss our mark. Eight are a mean of 0.7 eV (130%) from measured ones, which is worse than guessing no change. SrRuO₃'s screening length on BaTiO₃ is 2.1 and 3.4 times two measured ones. An electrode twice as thick moved two stacks' changes by 0.05 eV (14 and 10%). Faces of nearly the same energy can have very different barriers, and the search can miss a lower one. Between HfO₂, Hf₀.₅Zr₀.₅O₂ and ZrO₂ on one electrode, beyond the usual shift between those films, 30% of the barriers differed by over 0.25 eV (14% of their mean), and the worst by 2.5 eV, which can reverse the change on switching. So such a difference may come from the face that was found, and not from the film or electrode."], "members": [{"member": "HfO₂", "note": "Its cell has 26 Å², with an electrode strained by up to 6%.", "r²SCAN+rVV10": -0.29, "PBEsol": -0.29, "LDA": -0.29, "RPBE": -0.31, "TASK": -0.34}, {"member": "Hf₀.₅Zr₀.₅O₂", "note": "Its cell has 79 Å², with an electrode strained by up to 7%. The film is reconstructed at the face that the polarisation points towards, which can move a barrier by several tenths of an eV.", "r²SCAN+rVV10": -0.45, "PBEsol": -0.44, "LDA": -0.43, "RPBE": -0.45, "TASK": -0.49}, {"member": "ZrO₂", "note": "Its cell has 80 Å², with an electrode strained by up to 6%. The film is reconstructed at the face that the polarisation points away from, which can move a barrier by several tenths of an eV.", "r²SCAN+rVV10": 0.04, "PBEsol": 0.0, "LDA": 0.01, "RPBE": -0.01, "TASK": 0.04}], "agreement": {"margin": 0.05, "all methods": {"on_each_member's_sign": {"agree": 2, "disagree": 0, "too_close_to_tell": 1}, "on_each_pair's_order": {"agree": 3, "disagree": 0}}, "PBEsol against r²SCAN+rVV10": {"on_each_member's_sign": {"agree": 2, "disagree": 0, "too_close_to_tell": 1}, "on_each_pair's_order": {"agree": 3, "disagree": 0}, "mean_difference": -0.01, "mean_absolute_difference_as_percent_of_the_mean_size": 6.4, "mean_absolute_difference_in_changes_between_members_as_percent_of_their_mean_size": 10.2}, "LDA against r²SCAN+rVV10": {"on_each_member's_sign": {"agree": 2, "disagree": 0, "too_close_to_tell": 1}, "on_each_pair's_order": {"agree": 3, "disagree": 0}, "mean_difference": -0.00333, "mean_absolute_difference_as_percent_of_the_mean_size": 6.4, "mean_absolute_difference_in_changes_between_members_as_percent_of_their_mean_size": 10.2}, "RPBE against r²SCAN+rVV10": {"on_each_member's_sign": {"agree": 2, "disagree": 0, "too_close_to_tell": 1}, "on_each_pair's_order": {"agree": 3, "disagree": 0}, "mean_difference": -0.0233, "mean_absolute_difference_as_percent_of_the_mean_size": 9.0, "mean_absolute_difference_in_changes_between_members_as_percent_of_their_mean_size": 10.2}, "TASK against r²SCAN+rVV10": {"on_each_member's_sign": {"agree": 2, "disagree": 0, "too_close_to_tell": 1}, "on_each_pair's_order": {"agree": 3, "disagree": 0}, "mean_difference": -0.03, "mean_absolute_difference_as_percent_of_the_mean_size": 11.5, "mean_absolute_difference_in_changes_between_members_as_percent_of_their_mean_size": 10.2}}}, {"quantity": "the top electrode's effective screening length, in Å", "methods_and_checks": ["Each is a shorted, periodic stack at 0 K, relaxed in r²SCAN+rVV10 in VASP from one domain, with interfaces that the learned potential PET-MAD proposed. The other methods are single points on that structure. The electrodes are strained onto the film, by amounts and in cells that can differ between members. An alloy is one ordered arrangement. A stack with an electrode of pure Fe, Co or Ni has collinear spin, and any other has no spin, even if it's magnetic. A barrier is the distance from the Fermi level to the film's band edge, extrapolated to its outermost cations along the straight line of the electrostatic potential at its middle's atoms, whose slope is the field. In a polar (001) fluorite that line is fitted with a tail from each face, which falls to 31% a plane, so its field is the one that the middle would have without the faces' distortions. The effective screening length is ε₀ times the barrier's change on switching, over the displacement field's. A cubic electrode on a perovskite starts from one registry in both polarities, and otherwise each polarity has its own lowest interfaces. A change in their bonding can outweigh the imperfect screening, and reverse the sign. The barriers' changes on switching also miss our mark. Eight are a mean of 0.7 eV (130%) from measured ones, which is worse than guessing no change. SrRuO₃'s screening length on BaTiO₃ is 2.1 and 3.4 times two measured ones. An electrode twice as thick moved two stacks' changes by 0.05 eV (14 and 10%). Faces of nearly the same energy can have very different barriers, and the search can miss a lower one. Between HfO₂, Hf₀.₅Zr₀.₅O₂ and ZrO₂ on one electrode, beyond the usual shift between those films, 30% of the barriers differed by over 0.25 eV (14% of their mean), and the worst by 2.5 eV, which can reverse the change on switching. So such a difference may come from the face that was found, and not from the film or electrode."], "members": [{"member": "HfO₂", "note": "Its cell has 26 Å², with an electrode strained by up to 6%.", "r²SCAN+rVV10": -0.022}, {"member": "Hf₀.₅Zr₀.₅O₂", "note": "Its cell has 79 Å², with an electrode strained by up to 7%. The film is reconstructed at the face that the polarisation points towards, which can move a barrier by several tenths of an eV.", "r²SCAN+rVV10": -0.034}, {"member": "ZrO₂", "note": "Its cell has 80 Å², with an electrode strained by up to 6%. The film is reconstructed at the face that the polarisation points away from, which can move a barrier by several tenths of an eV.", "r²SCAN+rVV10": 0.003}]}, {"quantity": "the field along the polarisation, in MV/cm", "methods_and_checks": ["Each is a shorted, periodic stack at 0 K, relaxed in r²SCAN+rVV10 in VASP from one domain, with interfaces that the learned potential PET-MAD proposed. The other methods are single points on that structure. The electrodes are strained onto the film, by amounts and in cells that can differ between members. An alloy is one ordered arrangement. A stack with an electrode of pure Fe, Co or Ni has collinear spin, and any other has no spin, even if it's magnetic. A barrier is the distance from the Fermi level to the film's band edge, extrapolated to its outermost cations along the straight line of the electrostatic potential at its middle's atoms, whose slope is the field. In a polar (001) fluorite that line is fitted with a tail from each face, which falls to 31% a plane, so its field is the one that the middle would have without the faces' distortions. A cubic electrode on a perovskite starts from one registry in both polarities, and otherwise each polarity has its own lowest interfaces. A change in their bonding can outweigh the imperfect screening, and reverse the sign. The barriers' changes on switching also miss our mark. Eight are a mean of 0.7 eV (130%) from measured ones, which is worse than guessing no change. SrRuO₃'s screening length on BaTiO₃ is 2.1 and 3.4 times two measured ones. An electrode twice as thick moved two stacks' changes by 0.05 eV (14 and 10%). Faces of nearly the same energy can have very different barriers, and the search can miss a lower one. Between HfO₂, Hf₀.₅Zr₀.₅O₂ and ZrO₂ on one electrode, beyond the usual shift between those films, 30% of the barriers differed by over 0.25 eV (14% of their mean), and the worst by 2.5 eV, which can reverse the change on switching. So such a difference may come from the face that was found, and not from the film or electrode."], "members": [{"member": "HfO₂", "note": "Its cell has 26 Å², with an electrode strained by up to 6%.", "r²SCAN+rVV10": 1.64, "PBEsol": 1.66, "LDA": 1.65, "RPBE": 1.75, "TASK": 1.92}, {"member": "Hf₀.₅Zr₀.₅O₂", "note": "Its cell has 79 Å², with an electrode strained by up to 7%. The film is reconstructed at the face that the polarisation points towards, which can move a barrier by several tenths of an eV.", "r²SCAN+rVV10": 2.57, "PBEsol": 2.51, "LDA": 2.45, "RPBE": 2.59, "TASK": 2.79}, {"member": "ZrO₂", "note": "Its cell has 80 Å², with an electrode strained by up to 6%. The film is reconstructed at the face that the polarisation points away from, which can move a barrier by several tenths of an eV.", "r²SCAN+rVV10": -0.22, "PBEsol": -0.02, "LDA": -0.04, "RPBE": 0.05, "TASK": -0.21}], "agreement": {"margin": 0.3, "all methods": {"on_each_member's_sign": {"agree": 2, "disagree": 0, "too_close_to_tell": 1}, "on_each_pair's_order": {"agree": 3, "disagree": 0}}, "PBEsol against r²SCAN+rVV10": {"on_each_member's_sign": {"agree": 2, "disagree": 0, "too_close_to_tell": 1}, "on_each_pair's_order": {"agree": 3, "disagree": 0}, "mean_difference": 0.0533, "mean_absolute_difference_as_percent_of_the_mean_size": 6.3, "mean_absolute_difference_in_changes_between_members_as_percent_of_their_mean_size": 9.3}, "LDA against r²SCAN+rVV10": {"on_each_member's_sign": {"agree": 2, "disagree": 0, "too_close_to_tell": 1}, "on_each_pair's_order": {"agree": 3, "disagree": 0}, "mean_difference": 0.0233, "mean_absolute_difference_as_percent_of_the_mean_size": 7.0, "mean_absolute_difference_in_changes_between_members_as_percent_of_their_mean_size": 10.8}, "RPBE against r²SCAN+rVV10": {"on_each_member's_sign": {"agree": 2, "disagree": 0, "too_close_to_tell": 1}, "on_each_pair's_order": {"agree": 3, "disagree": 0}, "mean_difference": 0.133, "mean_absolute_difference_as_percent_of_the_mean_size": 9.0, "mean_absolute_difference_in_changes_between_members_as_percent_of_their_mean_size": 9.0}, "TASK against r²SCAN+rVV10": {"on_each_member's_sign": {"agree": 2, "disagree": 0, "too_close_to_tell": 1}, "on_each_pair's_order": {"agree": 3, "disagree": 0}, "mean_difference": 0.17, "mean_absolute_difference_as_percent_of_the_mean_size": 11.5, "mean_absolute_difference_in_changes_between_members_as_percent_of_their_mean_size": 9.7}}}]}